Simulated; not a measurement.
{"formula": "Y2Ni7Al12", "space_group": "P-6", "property": "optical response and colour of a metal", "method": {"name": "r²SCAN", "program": "dft", "known_error": "In our tests on 21 metals, its reflectance near 633 nm missed the measured one by 4 percentage points in the median, but by 19 to 28 in copper, TiN and AuAl₂, and in an earlier test by 38 in VN."}, "notes": ["The spectrum is that of independent particles, without local fields or spin–orbit coupling. The free electrons' damping isn't calculated, but taken as 0.1 eV. The transitions between bands are smeared by 0.1 eV, and their lifetimes, which would smooth peaks and dips, are left out.", "A reflectance is a flat surface's at normal incidence, and the colour is that of its mirror reflection in daylight. They and ε are means over polarisations. The film is free-standing and has that mean ε, and the sunlight is AM1.5G. The sphere is far smaller than the wavelength, and a value for a range is a mean over photon energy. The dip is the lowest clear local minimum from 390 to 750 nm, and its place is only rough.", "The lowest plasmon is taken as the first energy at which ε₁ rises through zero with an ε₂ under 2, or under 5 if that zero is sharp. The strongest peak of energy loss can lie far higher. Over 8 eV ε₁ often grazes zero, so the plasmon can be many eV wide, and another zero could have counted. Its energy hasn't been tested against measurement."], "structure": {"cell": {"a": 9.432, "c": 4.015}, "sites": [["Y", "1a", 0, 0, 0], ["Y", "1d", "1/3", "2/3", 0.5], ["Ni", "1e", "2/3", "1/3", 0], ["Ni", "3j", 0.0151, 0.4578, 0], ["Ni", "3k", 0.2496, 0.2427, 0.5], ["Al", "3j", 0.1512, 0.7627, 0], ["Al", "3j", 0.3787, 0.2072, 0], ["Al", "3k", 0.017, 0.2778, 0.5], ["Al", "3k", 0.5474, 0.4161, 0.5]], "relaxed_in": "r²SCAN", "starting_structure": "a guess, made by putting other elements into a known structure and scaling its cell"}, "values": {"unscreened_plasma_energy_of_free_electrons_eV": 3.31, "least_unscreened_plasma_energy_over_polarisations_eV": 2.08, "polarisation_of_plasmon_and_onset": "along c", "lowest_plasmon_eV": 16.39, "interband_onset_eV": null, "reflectance_percent": {"450 nm": 48, "550 nm": 50, "633 nm": 51, "650 nm": 52}, "permittivity_at_633_nm": {"ε1": 1.1, "ε2": 19}, "dip_in_reflectance": {"wavelength_nm": 440, "reflectance_percent": 48}, "interband_ε2": {"0.5 eV": 71, "0.75 eV": 52, "1 eV": 38, "1.25 eV": 24, "1.5 eV": 24, "2 eV": 19, "3 eV": 19, "5 eV": 9.1}, "colour_CIELAB": {"L*": 76, "a*": 0, "b*": 1, "C*": 1}, "sunlight_absorbed_by_an_opaque_piece_percent": 42, "daylight_through_a_10_nm_film_percent": 25, "width_of_hyperbolic_range_eV": 0.0, "absorption_of_a_small_sphere_in_water_um2_per_um3": {"400 to 700 nm": 14, "700 to 1350 nm": 5.6}, "mean_interband_ε2_from_800_to_2500_nm": 39}, "ground_state": {"method": "r²SCAN", "program": "dft", "energy_above_hull_meV_per_atom": 45, "magnetic_order": "none"}, "notes_on_the_results": {"notes": ["The free electrons' plasma energy is 3.31 eV (2.1 across c and 4.9 along c). The plasmon is given for light polarised along c, where the crystal conducts best. That polarisation's ε₁ first rises through zero at 1.82 eV, but with an ε₂ of 11 that is too damped to count as a plasmon. The lowest zero that is sharp, or has little loss, is the plasmon at 16.39 eV.", "For light polarised along c, the ε₂ of the transitions between bands is already over 1 at 0.3 eV, the lowest energy that is looked at, so no onset is given. A clear window, in which it stays under 1 just above the plasmon, is looked for only where the plasmon lies under 5 eV.", "At 633 nm, by axis, ε is 0.83 + 23i across c and 1.6 + 13i along c. Depending on the polarisation, it reflects 55% across c and 44% along c, a contrast of 11 points.", "The absorption of a small sphere of it in water has no strong, clear peak between 0.5 and 5 eV, but rises to 59 μm² per μm³ by 5 eV. The sphere's plasmon needs ε₁ near −3.5 and a small ε₂.", "From 0.3 eV, the lowest energy that is looked at, to 1.07 eV, ε₁ is negative for one polarisation and positive for another, and that is the widest of several such stretches. But to count as hyperbolic it has to be larger in size than ε₂ in both, and no such range is 0.05 eV wide. Within that stretch it comes nearest at 0.30 eV, where ε is 41 + 123i across c and −214 + 177i along c."]}, "run_times": {"this_property": ["r²SCAN single point with independent-particle optics (21 atoms, 275 k-points, 235 bands, k·p interpolation between the k-points): 1.7 min on 16 vCPUs (Intel Xeon)."]}}